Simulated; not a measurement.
{"formula": "ScMgCo", "space_group": "Cmcm", "property": "magnetic moments under pressure", "method": {"name": "r²SCAN, from cells of slightly less and more volume with the shape and atoms relaxed, at 0 K", "program": "dft", "known_error": "In our tests of r²SCAN on three strongly magnetic metals, the net moment's fall with pressure was within 12% of the measured one in two of them, but three times too small in YFe₂, and in 29 crystals whose d ln m/d ln V was 1 or more, another meta-GGA found no magnetic order in half, and typically differed by a factor of two in the rest."}, "notes": ["The remaining notes are on the crystal's structure and ground state.", "r²SCAN puts the magnetic metals Cr, Fe and Co too low in energy beside many of their compounds, so one that has been made can seem unstable, most of all where that element is among its competing phases.", "r²SCAN can give a metal moments that are too large, or that the real one lacks, and can choose the wrong order."], "structure": {"cell": {"a": 3.425, "b": 18, "c": 3.673}, "sites": [["Sc", "4c", 0, 0.0852, 0.25], ["Mg", "4c", 0, 0.3016, 0.25], ["Co", "4c", 0, 0.4593, 0.25]], "relaxed_in": "r²SCAN", "starting_structure": "a calculated one from the Alexandria database"}, "values": {"log_moment_slope_with_log_volume": 0.88, "hydrostatic_bulk_modulus_GPa": 59.6}, "ground_state": {"method": "r²SCAN", "program": "dft", "energy_above_hull_meV_per_atom": 71, "magnetic_order": "ferromagnetic"}, "notes_on_the_results": {"notes": ["With 2% less and more volume (steps of 0.02 in ln V), and the shape and atoms relaxed, in the same magnetic order, the pressure changes by +1.25 and −1.14 GPa, which is a bulk modulus of 59.6 GPa. Each 1% of volume changes a by 0.35%, b by 0.48% and c by 0.16%.", "The integral of the spin density's size, which is 0.63 μB per atom, changes by −1.79% when squeezed and by +1.74% when stretched, so d ln m/d ln V is 0.88. The net moment changes by −0.013 and +0.012 μB per formula unit."]}, "run_times": {"this_property": ["r²SCAN relaxation in a fixed cell, 6 runs (6 atoms, 800 k-points, spin-polarised): from 8 s (1 step) to 50 s (4 steps) on 16 vCPUs, summing to 2.7 min."]}}